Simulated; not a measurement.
{"formula": "AuSnSe", "space_group": "Pnma", "property": "plasma frequency and Fermi velocity", "method": {"name": "r²SCAN+rVV10", "program": "The DFT code and BoltzTraP2 26.3.1", "known_error": "In our tests on 28 metals, its plasma frequencies missed the measured ones by 13% in the median and were mostly too high, most of all in the magnets Fe and FeSn, at 1.7 and 2.6 times the measured."}, "notes": ["BoltzTraP2 interpolated the bands from 330 irreducible k-points. The sums over the Fermi surface are at 300 K, without spin–orbit coupling. The plasma frequency is Drude's, unscreened. All electrons are taken to have one mean free path λ, which isn't calculated. Correlations that make electrons heavier are left out."], "values": {"plasma_frequency_eV": 3.5, "rms_fermi_velocity_1e5_m_per_s": 6.36, "resistivity_times_mean_free_path_1e-16_ohm_m2": 28.7, "lowest_plasma_frequency_eV": 2.36, "highest_plasma_frequency_eV": 4.36, "resistivity_times_mean_free_path_along_best_axis_1e-16_ohm_m2": 19.5, "resistivity_times_mean_free_path_along_worst_axis_1e-16_ohm_m2": 62.0}, "structure": {"cell": {"a": 7.016, "b": 5.961, "c": 6.92}, "sites": [["Au", "4c", 0.0022, 0.25, 0.0029], ["Sn", "4c", 0.1468, 0.25, 0.6441], ["Se", "4c", 0.368, 0.25, 0.1325]], "relaxed_in": "r²SCAN+rVV10", "starting_structure": "a calculated one from the Alexandria database"}, "ground_state": {"method": "r²SCAN+rVV10", "program": "dft", "energy_above_hull_meV_per_atom": 80, "magnetic_order": "none"}, "notes_on_the_results": {"notes": ["The plasma frequency is 4.36 eV along a, 3.47 along c and 2.36 along b, with a root mean square of 3.50. On their own k-mesh, these sums have 0.28 states per eV and atom at the Fermi level.", "The resistivity times λ is 19.5 × 10⁻¹⁶ Ω m² along a, 26.9 along c and 62.0 along b, with a harmonic mean of 28.7."]}, "run_times": {"this_property": ["r²SCAN+rVV10 single point with band energies, 5 runs (12 atoms, 160 k-points): from 10 s (bands at 135 k-points) to 54 s (bands at 320 k-points) on 16 vCPUs, summing to 2.4 min.", "BoltzTraP2, band interpolation and Boltzmann transport, 3 runs (12 atoms, 4 bands): from 4 s (54 irreducible k-points) to 7 s (330 irreducible k-points) on 4 vCPUs (AMD EPYC), summing to 15 s.", "Together these used 39 vCPU-minutes."]}}